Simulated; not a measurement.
{"formula": "K3NaV2O7", "space_group": "C2/m", "property": "effective masses", "method": {"name": "r²SCAN without spin–orbit coupling or phonons, as the bare bands' conductivity masses, averaged over each edge's carriers at 300 K", "program": "The DFT code and BoltzTraP2 26.3.1"}, "notes": ["A carrier's mass is the harmonic mean over directions.", "The distance to the next band is the least at one k-point, among the states within 0.1 eV of the edge.", "Coordinates of k are in the reciprocal axes of the conventional cell.", "The remaining notes are on the crystal's structure and ground state.", "In a chromate or an alkali metal's vanadate, the gap in r²SCAN can be too wide, as four were by 15 to 23% in our tests."], "caution": "Some of these results are doubtful; see the notes after them.", "structure": {"cell": {"a": 10.193, "b": 5.915, "c": 7.033, "beta": 100.38}, "sites": [["K", "2a", 0, 0, 0], ["K", "4i", 0.3219, 0, 0.2977], ["Na", "2c", 0, 0, 0.5], ["V", "4i", 0.3696, 0, 0.7866], ["O", "2b", 0, 0.5, 0], ["O", "4i", 0.2155, 0, 0.8403], ["O", "8j", 0.1058, 0.2673, 0.3396]], "relaxed_in": "r²SCAN", "starting_structure": "a calculated one, made by putting other elements into a structure from the Materials Project or the Crystallography Open Database and relaxing it with the learned potential PET-OMat"}, "values": {"electron_mass_mₑ": 6.7, "electron_masses_by_direction_mₑ": {"along b": 4.3, "at 4° from [101]": 6.5, "at 24° from c": 16}, "electron_density_of_states_mass_mₑ": 6.5, "effective_density_of_conduction_states_at_300_K_per_cm3": 4.2e+20, "conduction_bottom_at": "zone-boundary point k = (1, 0, 0)", "distance_to_the_next_conduction_band_eV": 0.02, "hole_mass_mₑ": 4.7, "hole_masses_by_direction_mₑ": {"at 5° from [10−1]": 3.0, "along b": 3.7, "at 26° from the normal to the ab plane": 23}, "hole_density_of_states_mass_mₑ": 5.6, "effective_density_of_valence_states_at_300_K_per_cm3": 3.3e+20, "valence_top_at": "zone-boundary point k = (0, 0, 0.5)", "distance_to_the_next_valence_band_eV": 0.01}, "ground_state": {"method": "r²SCAN", "program": "dft", "energy_above_hull_meV_per_atom": 0, "magnetic_order": "none"}, "notes_on_the_results": {"on_the_method": {"known_error": "We have no test on bands as narrow as its electrons' and holes', whose masses depend strongly on the functional, and whose real carriers often hop as small polarons."}}, "run_times": {"this_property": ["r²SCAN single point with band energies, 5 runs (13 atoms, 48 k-points): from 9 s (bands at 227 k-points) to 17 s (bands at 72 k-points) on 16 vCPUs, summing to 62 s.", "BoltzTraP2, band interpolation and Boltzmann transport (13 atoms, 6 bands, 556 irreducible k-points): 7 s on 4 vCPUs (AMD EPYC).", "Together these used 17 vCPU-minutes."]}}